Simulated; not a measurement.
{"step": "H2O2* → OOH* + H*", "covered_by": "O*, 12 in the cell, or 10.7 a nm²", "face": "Mo(110)", "about": "Part of a network of reactions for the thermal atomic layer deposition of Mo on itself. The slab was cut from the crystal at rev-vdW-DF2's lattice (a = 3.149 Å), and is 6.7 Å thick, with its lowest 50% of atoms held. In rev-vdW-DF2's tests of this slab with Cl, CO and an adatom, a finer k-mesh than the energies' moved an energy of adsorption by up to 0.03 eV (1.5%), a wider cell (where the site was the same) by 0.02 eV (0.8%), and more held layers by 0.02 eV (0.9%), where the percentages are of those energies' mean size. ", "method": "Plane-wave PAW DFT in our DFT code. rev-vdW-DF2 made the structures and vibrations, from starts that learned potentials proposed, and r²SCAN+rVV10, optB88-vdW and RPBE are single points on those structures. optB88-vdW is close kin to rev-vdW-DF2, so their agreement shows little. RPBE has no dispersion, so it binds large fragments too weakly, to the slab and to each other. A star marks what is adsorbed. Energies are electronic, with no zero-point energy unless they say so. PET-MAD ran with D3 dispersion. The slab is Mo64, with its lowest 32 atoms held, in a cell of 1.12 nm² by 22.5 Å, with a dipole correction. Its k-mesh is 2×2 shifted for structures and 3×3 for energies, which are extrapolated from a Gaussian smearing of 0.2 eV. Each energy had a search for lower electronic states. rev-vdW-DF2's also tested for a magnet, and the other methods have spin only where it found one. In a bond or a structure the slab's atoms are marked (s) and the layer's (l), and z is from the slab's highest atom under the layer alone. Atoms count as bonded within 1.22 times the sum of their covalent radii plus 0.1 Å, and hollows of different stacking aren't told apart. Wavenumbers are with the slab held still, so by the reduced mass the stretch of a bond to one of its atoms is too low, by up to about half where that atom is much the lighter. The layer is held still too, so the stretch of a heavy atom's bond to one of its light atoms can be several times too low. The layer's copies are spectators, and whatever the equation names is added to them. Every structure has that same count, which stay whole on the slab but are arranged anew, and its energy is taken against the layer alone, as its own search arranged it, which needn't be the lowest way. What is added can squeeze the spectators into the rest of a small cell, which can cost more than on a wide face at this coverage. Only a metal atom that is added, bare or in a complex, may bond to spectators, and not if one of its ligands is their like. Any other bond to one counts as another species, and so as another step. Whether such a layer would form, or last at a process's temperature, isn't tested here. Each reactant and product is at its lowest found, in a cell of its own with the whole layer.", "the_layer_alone_in_rev-vdW-DF2": {"copies_by_their_bonds": {"O to 3 Mo": 11, "O to 4 Mo": 1}}, "search": "The learned potential PET-MAD began 18 scans and 40 guesses with the bonds half made, tried tops in 96 further arrangements of the spectators, and refined the lowest. DFT tried 1 of its lowest paths, and a lower one may exist. Moves between sites, of the spectators too, are taken to be faster than the step.", "known_errors": ["Against 15 barriers of small molecules on Ru, Rh, Ir and NiAl, derived from measurements (three are those of functionals that match molecular beams, one of them RPBE), the mean absolute error was 0.41 eV (46% of the mean size) in rev-vdW-DF2, 0.50 (55%) in r²SCAN+rVV10, 0.35 (39%) in optB88-vdW and 0.16 (18%) in RPBE. On average rev-vdW-DF2 put the 7 from the gas 0.56 eV (77%) too low, the 5 splittings on the surface 0.29 eV (31%) too low and the 3 recombinations 0.28 eV (22%) too high. In rev-vdW-DF2, 29 differences between them of over 0.2 eV (0.87 on average) were 58% off, and 86% had the right sign. So rev-vdW-DF2 missed our pass mark (0.2 eV and 25%, with differences under 50% off and 85% right in sign). RPBE met it. Trends between faces are barely tested. No measured case had a halogen, a precursor or a large ligand, or was on Mo or a silicide.", "That check is of clean faces. Among spectators only two values were checked, water's binding among O on Ru and CO's barrier to burning among O on Rh (with 0.44 of a layer, against the measured 0.5), and the mean absolute error was 0.18 eV (20% of the mean size) in rev-vdW-DF2, 0.33 (37%) in r²SCAN+rVV10, 0.18 (21%) in optB88-vdW and 0.27 (30%) in RPBE. These are too few for a pass.", "A lower arrangement may exist. A fragment that is no step's reactant has seldom had such a start.", "Of 161 random states and tops on covered faces, a search twice as long from another seed found one lower by over 0.1 eV for 29 (18%), by 1.12 eV at most, and only a higher one for 25. It found one for 1 of the 2 that had none.", "In 14 random cases with no spin in the narrower cells, VASP's r²SCAN+rVV10 gave the saddles' heights over their two ends within 0.008 eV of this program's on average (1.0% of their mean size), and 0.04 eV at worst."], "outcome": "On the lowest proposed path DFT couldn't converge this step's saddle, so the barrier is only an estimate, which may be too high or too low. The top is no stationary point: DFT relaxed it with its reacting coordinates held where PET-MAD's path was highest, and with springs on any other bond within the adsorbate that was about to part. ", "reaction_energy_eV": {"covered": {"rev-vdW-DF2": -1.16, "r²SCAN+rVV10": -1.16, "optB88-vdW": -1.11, "RPBE": -1.03, "range": "0.13 eV, 12% of their mean size (0.05 eV without RPBE)", "signs": "agree"}}, "in_rev-vdW-DF2": {"apart": {"H2O2*": "O to 1 Mo", "H*": "H to 2 Mo", "OOH*": "O to 3 Mo"}, "at_the_top": {"bonds_to_the_slab_Å": {"O1–Mo(s)": [2.22, 2.28], "H2–Mo(s)": [1.94, 2.15]}, "own_bonds_Å": {"O1–H2": 1.24, "O1–O3": 1.49, "O3–H4": 0.99}, "bader_charge_e": -0.35, "bader_charges_e": {"O1": -0.59, "H2": 0.17, "O3": -0.51, "H4": 0.59}, "work_function_eV": {"the_layer_alone": 5.94, "with_it": 5.99}, "wavenumbers_cm-1": "1260i 107 165 262 322 339 385 577 766 1330 1371 3387", "to_the_nearest_spectators_Å": ["H4–O(l) 1.90", "H2–O(l) 2.33", "O1–O(l) 2.69"], "structure_Å": "O1 0.00 0.00 1.60; H2 1.03 -0.63 1.31; O3 0.02 0.66 2.94; H4 -0.21 1.59 2.68; Mo(s) -1.35 0.76 0.00; Mo(s) 1.38 0.65 -0.10; Mo(s) 1.84 -1.98 -0.14; O(l) -1.09 2.36 1.18; O(l) 0.32 -2.83 1.01; O(l) -2.43 -0.83 0.81"}}, "notes": ["The clean face's top is no saddle."], "doubts": ["The barrier to getting through the layer from the gas has no estimate here, and may be what limits this step.", "Some of these results are doubtful; see the notes after them."], "notes_on_the_results": {"doubts": ["In rev-vdW-DF2 3 of 5 starts of H2O2* didn't stay as they were. The lowest of those became 2 OH*, 4.57 eV below the given state, which may be short-lived.", "OOH* has a pose 0.17 eV lower in rev-vdW-DF2 that counts as broken, though its O–O distance is only 1.83 Å, so its energy depends on where a bond is taken to end.", "OOH* has no bond to the surface, but a Bader charge of -0.75 e in rev-vdW-DF2. The energy of such a transfer of charge depends on the cell's area, and these functionals tend to overstate it.", "In rev-vdW-DF2 2 of 5 starts of OOH* didn't stay as they were. The lowest of those became OH* + O*, 2.46 eV below the given state, which may be short-lived."]}, "run_times": ["a search for a fragment's layers with the learned potential PET-MAD (89 atoms): 1,288 s on 16 vCPUs (AMD EPYC).", "anneals by molecular dynamics, and relaxations with a learned potential, and not DFT (76 atoms): 125 s on one shared H100.", "relaxations with a learned potential, and not DFT (76 atoms): 2 s on one shared H100.", "rev-vdW-DF2 relaxation of a slab in our DFT code, 5 runs (76 atoms): 40 to 62 s each on 16 vCPUs (AMD EPYC).", "rev-vdW-DF2 single point on a slab in our DFT code, with a search for lower electronic states, 3 runs (76 to 80 atoms): 17 to 306 s each on 16 vCPUs (AMD EPYC).", "a search for a fragment's poses with the learned potential PET-MAD (68 atoms): 184 s on 16 vCPUs (AMD EPYC).", "a search for a step's saddles with the learned potential PET-MAD, 2 runs (68 to 80 atoms): 1,837 to 2,063 s each on 16 vCPUs (AMD EPYC).", "a search for a fragment's poses among spectators with the learned potential PET-MAD (80 atoms): 370 s on 16 vCPUs (AMD EPYC).", "rev-vdW-DF2 search for a saddle and its ends in our DFT code, with the learned potential PET-MAD choosing the steps (80 atoms): 973 s on 16 vCPUs (AMD EPYC).", "r²SCAN+rVV10 single point on a slab in our DFT code, with a search for lower electronic states, 2 runs (76 to 80 atoms): 117 to 468 s each on 16 vCPUs (AMD EPYC, Intel Xeon).", "optB88-vdW single point on a slab in our DFT code, with a search for lower electronic states, 2 runs (76 to 80 atoms): 35 to 41 s each on 16 vCPUs (AMD EPYC).", "RPBE single point on a slab in our DFT code, with a search for lower electronic states, 2 runs (76 to 80 atoms): 31 to 391 s each on 16 vCPUs (AMD EPYC, Intel Xeon).", "rev-vdW-DF2 force constants of an adsorbate by finite differences in our DFT code (80 atoms): 354 s on 16 vCPUs (AMD EPYC)."]}